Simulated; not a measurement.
{"formula": "ZnF3", "space_group": "Pm-3m", "property": "optical response and colour of a metal", "method": {"name": "r²SCAN", "program": "dft", "known_error": "In our tests on 21 metals, its reflectance near 633 nm missed the measured one by 4 percentage points in the median, but by 19 to 28 in copper, TiN and AuAl₂, and in an earlier test by 38 in VN."}, "notes": ["The spectrum is that of independent particles, without local fields or spin–orbit coupling. The free electrons' damping isn't calculated, but taken as 0.1 eV. The transitions between bands are smeared by 0.1 eV, and their lifetimes, which would smooth peaks and dips, are left out.", "A reflectance is a flat surface's at normal incidence, and the colour is that of its mirror reflection in daylight. They and ε are means over polarisations. The film is free-standing and has that mean ε, and the sunlight is AM1.5G. The sphere is far smaller than the wavelength, and a value for a range is a mean over photon energy. The dip is the lowest clear local minimum from 390 to 750 nm, and its place is only rough.", "The lowest plasmon is taken as the first energy at which ε₁ rises through zero with an ε₂ under 2, or under 5 if that zero is sharp. The strongest peak of energy loss can lie far higher."], "caution": "The crystal's structure or ground state is in some doubt; see the notes after the results.", "structure": {"cell": {"a": 3.795}, "sites": [["Zn", "1a", 0, 0, 0], ["F", "3d", 0.5, 0, 0]], "relaxed_in": "r²SCAN", "starting_structure": "a calculated one from the Alexandria database"}, "values": {"unscreened_plasma_energy_of_free_electrons_eV": 3.49, "lowest_plasmon_eV": 3.46, "interband_onset_eV": null, "width_of_clear_window_above_plasmon_eV": 11.05, "reflectance_percent": {"450 nm": 80, "550 nm": 84, "633 nm": 71, "650 nm": 70}, "permittivity_at_633_nm": {"ε1": -4.5, "ε2": 2.3}, "dip_in_reflectance": {"wavelength_nm": 430, "reflectance_percent": 77}, "interband_ε2": {"0.5 eV": 25, "0.75 eV": 14, "1 eV": 4.5, "1.25 eV": 3.3, "1.5 eV": 3.8, "2 eV": 1.9, "3 eV": 0.13, "5 eV": 0.03}, "plasmonic_quality_−ε1/ε2_at_633_nm": 2.0, "colour_CIELAB": {"L*": 92, "a*": -9, "b*": 0, "C*": 9}, "sunlight_absorbed_by_an_opaque_piece_percent": 25, "daylight_through_a_10_nm_film_percent": 85, "absorption_of_a_small_sphere_in_water_um2_per_um3": {"400 to 700 nm": 73, "700 to 1350 nm": 22}, "mean_interband_ε2_from_800_to_2500_nm": 8.8}, "ground_state": {"method": "r²SCAN", "program": "dft", "energy_above_hull_meV_per_atom": 117, "magnetic_order": "none"}, "notes_on_the_results": {"notes": ["With the transitions between bands, the lowest plasmon lies at 3.46 eV, where the mean ε₁ rises through zero and ε₂, with the free electrons' part, is 0.04.", "Up to 8 eV, the mean ε₂ of the transitions between bands has a local peak of 25 at 0.5 eV. It is already over 1 at 0.3 eV, the lowest energy that is looked at, so no onset is given. But it falls under 1 higher up. Counting only energies below 5 eV, it stays there longest from 2.19 eV, and that stretch ends at 14.50 eV. It stays under 1 from the plasmon up to 14.50 eV, which is a clear window of 11.05 eV.", "Between 0.5 and 5 eV, a small sphere of it in water absorbs with its most prominent peak at 2.26 eV, where its cross-section for each volume is 322 μm² per μm³ and ε is −3.3 + 0.70i. The sphere's plasmon needs ε₁ near −3.5 and a small ε₂.", "The remaining notes are on the crystal's structure and ground state.", "By the formula's charges, its anions' p bands have holes, which r²SCAN tends to spread too far. A real crystal would probably trap those, on single anions or between two, and so have a gap."]}, "run_times": {"this_property": ["r²SCAN single point with independent-particle optics (4 atoms, 1,024 k-points, 35 bands, k·p interpolation between the k-points): 16 s on 4 vCPUs (Intel Xeon)."]}}